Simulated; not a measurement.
{"formula": "YAgSnS3", "space_group": "C2/m", "property": "relaxed structure and formation energy", "method": {"name": "r²SCAN", "program": "dft", "known_error": "On compounds other than oxides and halides in our tests, it missed measured formation enthalpies by 0.06 eV per atom and volumes by 1.6% on average. Its competing phases and elements may have used any of our builds. Put on one zero, their energies agreed within 0.13 meV per atom in nine of ten, but about one magnetic run in fifty ended in another state."}, "notes": ["A learned potential took the relaxation's first steps, and DFT finished it. No distortion of lower symmetry was looked for, except any that an order of spins or orbitals brings, so the crystal may be unstable against one.", "The values with spin–orbit coupling rest on a further run, with no atom moved. All the others leave it out.", "The hull is built from a list of measured and predicted phases of these elements, in the same method. Most of those were relaxed by a learned potential and then loosely by DFT, which in a few left the potential's cell as it was.", "In our tests the cohesive energies of 22 transition metals missed by 0.4 eV per atom on average, and a compound carries its elements' errors in proportion.", "A label such as S1 counts that element's sites, in the structure's order.", "The formation energy is relative to fcc Ag, hcp Y (ferromagnetic in r²SCAN, unlike the real metal; the moments lower that metal by about 40 meV per Y atom), grey Sn and orthorhombic S₈.", "Our list of phases has no other structure of this formula, so none was compared.", "r²SCAN puts Cu's and Ag's filled d levels too high, so such a compound's gap is typically 0.6 to 1.1 eV too narrow, and can close."], "structure": {"cell": {"a": 17.248, "b": 3.907, "c": 8.325, "beta": 104.38}, "sites": [["Ag", "4i", 0.025, 0, 0.7153], ["Y", "4i", 0.3355, 0, 0.4106], ["Sn", "4i", 0.3675, 0, 0.9231], ["S", "2a", 0, 0, 0], ["S", "2d", 0, 0.5, 0.5], ["S", "4i", 0.1713, 0, 0.3559], ["S", "4i", 0.1827, 0, 0.8227]], "relaxed_in": "r²SCAN", "before_relaxation": {"source": "a calculated one from the Open Quantum Materials Database", "space_group": "C2/m", "cell": {"a": 17.282, "b": 3.913, "c": 8.332, "beta": 103.89}, "sites": [["Ag", "4i", 0.0264, 0, 0.7153], ["Y", "4i", 0.3353, 0, 0.4107], ["Sn", "4i", 0.3671, 0, 0.9253], ["S", "2a", 0, 0, 0], ["S", "2d", 0, 0.5, 0.5], ["S", "4i", 0.1715, 0, 0.3556], ["S", "4i", 0.1838, 0, 0.8262]]}}, "values": {"formation_energy_eV_per_atom": -1.125, "energy_above_hull_meV_per_atom": 83, "cohesive_energy_eV_per_atom": 4.31, "band_gap_eV": 1.14, "gap_is_direct": false, "least_direct_gap_eV": 1.37, "density_g_per_cm3": 5.03, "volume_Å3_per_atom": 22.64, "magnetic_order": "none", "formation_energy_with_spin_orbit_eV_per_atom": -1.12, "band_gap_with_spin_orbit_eV": 1.12, "least_direct_gap_with_spin_orbit_eV": 1.34, "dimensions_of_bonding": 3, "is_polar": false, "nearest_neighbours_Å": {"Ag–S": 2.51, "Y–S": 2.72, "Sn–S": 2.95}, "neighbours": {"Ag": "5 S (4 at 2.51 to 2.64 and 1 at 3.29 Å)", "Y": "6 S (2 at 2.72, 2 at 2.75 and 2 at 2.78 Å) [YS₆ octahedron, angles 84 to 97°]", "Sn": "7 S at 2.95 to 3.16 Å", "S1": "2 Ag at 2.51 Å (180° apart) and 4 Sn at 2.95 Å", "S2": "4 Ag at 2.61 Å and 2 Y at 2.75 Å", "S3": "3 Y (1 at 2.75 and 2 at 2.78 Å), 2 Sn at 2.98 Å and 1 Ag at 3.29 Å", "S4": "1 Ag at 2.64 Å, 2 Y at 2.72 Å and 3 Sn (1 at 3.09 and 2 at 3.16 Å)"}, "shortest_distances_of_other_pairs_Å": {"Ag–Y": 3.46, "Ag–Ag": 3.47, "Ag–Sn": 3.68, "Y–Y": 3.91, "Sn–Sn": 3.91}, "lowest_mixture_of_other_formulas": [{"formula": "Sn2S3", "space_group": "Pnma", "share_of_atoms": 0.417, "formation_energy_eV_per_atom": -0.491, "structure_is_from": "the Materials Project"}, {"formula": "Y2S3", "space_group": "Ia-3", "share_of_atoms": 0.417, "formation_energy_eV_per_atom": -2.408, "structure_is_by_analogy": true}, {"formula": "Ag", "share_of_atoms": 0.167}], "energy_above_that_mixture_meV_per_atom": 83}, "notes_on_the_results": {"notes": ["Through its 5 S, Ag shares edges with 1 Ag, 4 Y and 4 Sn, and corners with 5 Ag (Ag–S–Ag 97 to 180°), 1 Y and 1 Sn. Through its 6 S, Y shares edges with 4 Ag, 4 Y and 4 Sn, and corners with 1 Ag, 1 Y (Y–S–Y 180°) and 4 Sn. Through its 7 S, Sn shares faces with 2 Sn, edges with 4 Ag, 4 Y and 3 Sn, and corners with 1 Ag, 4 Y and 2 Sn.", "The Y₂S₃ in the mixture lies 9 meV per atom below a measured form, which is in space group P2_1/m (COD 4030479).", "No moments survive from a start with parallel spins.", "The band gap is indirect, from the zone-boundary point k = (1, 0, −0.5) to the zone-boundary point k = (1, 0, 0). The least direct gap lies at the zone-boundary point k = (1, 0, 0). Here k is in the reciprocal axes of the conventional cell."]}, "run_times": {"relaxation_and_ground_state": ["The learned potential PET-MAD, first guess at the structure, which DFT may not use (12 atoms): 12 s on 4 vCPUs (AMD EPYC).", "r²SCAN single point, 2 runs (12 atoms): 9 s (24 k-points) and 24 s (36 k-points, spin-polarised) on 4 vCPUs (Intel Xeon).", "r²SCAN relaxation (12 atoms, 36 k-points, 9 steps): 27 s on 4 vCPUs (Intel Xeon).", "r²SCAN relaxation (12 atoms, 160 k-points, 2 steps): 10 s on 16 vCPUs (Intel Xeon).", "r²SCAN single point with band energies (12 atoms, 36 k-points, bands at 60 k-points): 7 s on 16 vCPUs (Intel Xeon).", "r²SCAN single point with band energies (12 atoms, 36 k-points, bands at 10 k-points): 10 s on 4 vCPUs (Intel Xeon).", "r²SCAN+SOC single point with band energies (12 atoms, 24 k-points, bands at 10 k-points): 9 s on 16 vCPUs (Intel Xeon).", "Together these used 12 vCPU-minutes."]}}